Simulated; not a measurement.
{"formula": "SrPd2Au3", "space_group": "P6/mmm", "property": "Bader charges", "method": {"name": "r²SCAN, with Bader's analysis of the density", "program": "our DFT code", "known_error": "In our tests on over 100 crystals, our DFT code's and VASP's mean charges of an element differed by 0.01 e in the median, and by about 0.3 e at most, in perchlorates, where our DFT code's match a calculation with all the electrons."}, "notes": ["A Bader charge is not an oxidation state: in a salt it's usually smaller, and in an alloy it also counts how the atoms share the space.", "Our own script averages the atoms' charges, and gives any maximum of the density on a bond between two like atoms of a non-metal or metalloid to those atoms.", "Electrons between the atoms, as in an electride, count as an atom's unless the density has a maximum there.", "The values leave out spin–orbit coupling."], "values": {"mean_charges_e": {"Sr": 1.48, "Pd": -0.24, "Au": -0.33}, "mean_basin_volumes_Å3": {"Sr": 18.6, "Pd": 18.6, "Au": 21.7}}, "structure": {"cell": {"a": 5.549, "c": 4.529}, "sites": [["Sr", "1a", 0, 0, 0], ["Pd", "2c", "1/3", "2/3", 0], ["Au", "3g", 0.5, 0, 0.5]], "relaxed_in": "r²SCAN", "starting_structure": "a calculated one, made by putting other elements into a structure from the Materials Project or the Crystallography Open Database and relaxing it with the learned potential PET-OMat"}, "ground_state": {"method": "r²SCAN", "program": "our DFT code", "energy_above_hull_meV_per_atom": 0, "magnetic_order": "none"}, "run_times": {"this_property": ["Our DFT code, r²SCAN single point with Bader charges (6 atoms, 891 k-points): 12 s on 4 vCPUs (AMD EPYC)."]}}